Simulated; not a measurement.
{"formula": "Li4Al3Ge3O12Cl", "space_group": "P-43n", "property": "effective masses", "method": {"name": "r²SCAN without spin–orbit coupling or phonons, as the bare bands' conductivity masses, averaged over each edge's carriers at 300 K", "program": "The DFT code and BoltzTraP2 26.3.1", "known_error": "We have no test on bands as narrow as its holes', whose masses depend strongly on the functional, and whose real carriers often hop as small polarons, while in our tests the electrons' masses of 12 semiconductors were 8% off HSE06's."}, "notes": ["The distance to the next band is the least at one k-point, among the states within 0.1 eV of the edge.", "The remaining notes are on the crystal's structure and ground state.", "The gap in r²SCAN is typically 20 to 30% too narrow, by our tests."], "structure": {"cell": {"a": 8.591}, "sites": [["Li", "8e", 0.1717, 0.1717, 0.1717], ["Al", "6c", 0.25, 0.5, 0], ["Ge", "6d", 0.25, 0, 0.5], ["O", "24i", 0.1002, 0.3634, 0.6371], ["Cl", "2a", 0, 0, 0]], "relaxed_in": "r²SCAN", "starting_structure": "a calculated one from the Materials Project"}, "values": {"electron_mass_mₑ": 0.52, "electron_density_of_states_mass_mₑ": 0.51, "effective_density_of_conduction_states_at_300_K_per_cm3": 9.1e+18, "conduction_bottom_at": "Γ", "distance_to_the_next_conduction_band_eV": 1.62, "hole_mass_mₑ": 28, "hole_density_of_states_mass_mₑ": 38, "effective_density_of_valence_states_at_300_K_per_cm3": 5.9e+21, "valence_top_at": "Γ", "distance_to_the_next_valence_band_eV": 0.0}, "ground_state": {"method": "r²SCAN", "program": "dft", "energy_above_hull_meV_per_atom": 12, "magnetic_order": "none"}, "notes_on_the_results": {"notes": ["Three bands meet at the valence top.", "The interpolation failed our checks on a uniform k-mesh of 125 points, so these masses are from one of 256, with any finer points near the band edges."]}, "run_times": {"this_property": ["r²SCAN single point with band energies, 11 runs (46 atoms, 3×3×3 k-mesh): from 16 s (bands at 10 k-points) to 3.3 min (bands at 320 k-points) on 16 vCPUs (AMD EPYC), summing to 16 min.", "r²SCAN single point with band energies (46 atoms, 3×3×3 k-mesh, bands at 1 k-point): 18 s on 4 vCPUs (AMD EPYC).", "BoltzTraP2, band interpolation and Boltzmann transport, 2 runs (46 atoms, 17 bands): 5 s (219 irreducible k-points) and 6 s (52 irreducible k-points) on 4 vCPUs (Intel Xeon).", "Together these used 4.2 vCPU-hours."]}}